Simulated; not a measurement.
{"formula": "U2Ru2Sn", "space_group": "P4/mbm", "property": "Mössbauer parameters", "of": {"nucleus": "119Sn"}, "method": {"name": "r²SCAN", "program": "dft", "known_error": "In our tests its isomer shifts missed 27 measured ones by 0.12 mm/s on average, and its splittings were typically a quarter off, and too large for tin(II)."}, "notes": ["The parameters are for atoms at rest. Velocities are for the γ ray of 23.87 keV. The splitting has the sign of eQVzz, for the excited level's tabulated quadrupole moment Q of −132 mb (Stone, IAEA, INDC(NDS)-0833, 2021).", "The hyperfine field rests on the calculated magnetic order, leaves out its orbital and dipolar parts, and isn't given as a value. At Sb in Pd₂MnSb it was 15% too large (Phys. Rev. C 13, OSTI 7362589).", "The isomer shift is against CaSnO₃ or SnO₂, from the density at the nucleus by a straight line that is fitted to the measured shifts of 27 sites. How well it ranks similar crystals hasn't been tested.", "Spin–orbit coupling is left out, which can move the gradients at and beside U and Sn. In our tests it moved some heavy elements' by next to nothing, and Bi's in Bi₂Se₃ by over half.", "The gradients are those of the magnetic state, whose order, uneven filling of the orbitals or slight distortion can give a site a gradient or an asymmetry that the structure's symmetry forbids.", "The remaining notes are on the crystal's structure and ground state.", "A partly filled 5f shell has several states in r²SCAN, and a calculation can end in one that is up to 0.1 eV per atom above the lowest, with another gap and another ranking of the magnetic orders. In our tests, r²SCAN's volumes for metals with moments on uranium ran from 4% too small to 7% too large.", "DFT can miss strong correlation in the 5f bands of uranium, so the real states at the Fermi level may be quite different.", "r²SCAN can give a metal moments that are too large, or that the real one lacks, and can choose the wrong order."], "caution": "The crystal's structure or ground state is in some doubt; see the notes after the results.", "structure": {"cell": {"a": 7.533, "c": 3.559}, "sites": [["U", "4g", 0.1644, 0.6644, 0], ["Ru", "4h", 0.3573, 0.8573, 0.5], ["Sn", "2b", 0, 0, 0.5]], "relaxed_in": "r²SCAN", "starting_structure": "a calculated one from the Materials Project"}, "values": {"sites": {"Sn": {"isomer_shift_mm_per_s": 1.79, "quadrupole_splitting_mm_per_s": -0.81, "Vzz_1e21_V_per_m2": 9.79, "asymmetry": 0, "Vzz_axis": "along c", "contact_hyperfine_field_T": null}}}, "ground_state": {"method": "r²SCAN", "program": "dft", "energy_above_hull_meV_per_atom": 14, "magnetic_order": "ferromagnetic"}, "notes_on_the_results": {"notes": ["At Sn the calculation gives a contact hyperfine field of −22.6 T, counted as positive along the crystal's net spin moment.", "By Löwdin's projections, Sn's valence shell holds 1.24 s and 2.56 p electrons, of which the p orbital along the axis of Vzz holds 0.81 electrons, and the two across it 0.88 each on average. These counts move charge from anions to cations, so they compare only between sites with like neighbours, and to about 0.03 electron. In our tests an imbalance of under 0.2 electron followed the gradient poorly. In a few test crystals an s electron was worth about +3.6 mm/s of shift, and a p electron −0.4.", "The remaining notes are on the crystal's structure and ground state.", "The ground state's moments on uranium are the spins alone, without the orbital moments that spin–orbit coupling brings. The real moments on uranium, and their order, may be quite different, and in many such metals they vanish.", "Spin–orbit coupling takes the ground state's density of states at the Fermi level from 0.97 to 1.20 per eV per atom. So large a change may come from a sharp peak, and is then unreliable."]}, "run_times": {"this_property": ["r²SCAN single point with electric field gradients, 2 runs (10 atoms, spin-polarised): 84 s (900 k-points) and 2.7 min (1,944 k-points) on 16 vCPUs (AMD EPYC).", "r²SCAN single point (10 atoms, 512 k-points, spin-polarised): 62 s on 16 vCPUs (AMD EPYC).", "Together these used 83 vCPU-minutes."]}}